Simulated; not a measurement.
{"formula": "ZnAs2O4", "space_group": "P4_2/mbc", "property": "Bader charges", "method": {"name": "r²SCAN, with Bader's analysis of the density", "program": "our DFT code", "known_error": "In our tests on over 100 crystals, our DFT code's and VASP's mean charges of an element differed by 0.01 e in the median, and by about 0.3 e at most, in perchlorates, where our DFT code's match a calculation with all the electrons."}, "notes": ["A Bader charge is not an oxidation state: in a salt it's usually smaller, and in an alloy it also counts how the atoms share the space.", "Our own script averages the atoms' charges, and gives any maximum of the density on a bond between two like atoms of a non-metal or metalloid to those atoms.", "The remaining notes are on the crystal's structure and ground state.", "The gap in r²SCAN is typically 20 to 30% too narrow, by our tests."], "values": {"mean_charges_e": {"Zn": 1.41, "As": 1.79, "O": -1.25}, "mean_basin_volumes_Å3": {"Zn": 8.5, "As": 19.1, "O": 13.3}}, "structure": {"cell": {"a": 8.404, "c": 5.656}, "sites": [["Zn", "4d", 0, 0.5, 0.25], ["As", "8h", 0.1698, 0.1911, 0], ["O", "8g", 0.1871, 0.6871, 0.25], ["O", "8h", 0.137, 0.3955, 0]], "relaxed_in": "r²SCAN", "starting_structure": "a calculated one from the Alexandria database"}, "ground_state": {"method": "r²SCAN", "program": "our DFT code", "energy_above_hull_meV_per_atom": 20, "magnetic_order": "none"}, "notes_on_the_results": {"notes": ["The remaining notes are on the crystal's structure and ground state.", "The crystal lies 20 meV per atom above another structure of this formula, a measured one (COD 9001071) in space group P2_1/c."]}, "run_times": {"this_property": ["Our DFT code, r²SCAN single point with Bader charges (28 atoms, 175 k-points): 15 s on 16 vCPUs (AMD EPYC)."]}}